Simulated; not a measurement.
{"material": "amorphous Si₄O₅N₂", "defect": "La in place of Si", "method": "These results are calculated by density functional theory, in the hybrid HSE06 unless a key names another functional. The film is modelled by 6 periodic cells, with no surface, which were chosen from 32 for a low energy, a wide gap and few dangling bonds. First learned NEP potentials quenched them from the melt at about 4 K/ps and a chosen density, with springs against gas molecules, and the learned PET-MAD-S 1.6 annealed those. r²SCAN then aged each by keeping whichever of over 100 local disturbances lowered it, and r²SCAN+rVV10 relaxed it to zero stress. Plain r²SCAN then relaxed its atoms once more. Each site is a random Si atom of a cell. The film only relaxes about the defect, and isn't melted or annealed with it, so an impurity that was there during growth may be bonded otherwise. Our plane-wave PAW DFT code relaxed each charge at fixed volume and spin, first in r²SCAN (500 eV) from distorted starts and from the neighbouring charges' structures, and then in HSE06 (450 eV) from the best of those, at the k-point (¼, ¼, ¼), with Γ too for the band edges. Spin–orbit coupling and zero-point motion are left out. Charged cells have Kumagai and Oba's correction, and vertical levels that of Gake et al., both in our own code, with the film's dielectric constants from perturbation theory in r²SCAN, at Γ in one to three of its cells.", "known_error": "In our tests, mostly on vacancies, H and main-group guests in oxides and nitrides, a site's thermodynamic level in HSE06 moved by 0.05 eV in VASP at the same structures (root mean square), by 0.2 in a cell four times as large, and by 0.2 with 60% more starts, which moved a mean of six sites by 0.1. Most hardly moved, and a few by 1 eV or more. Those starts moved HSE06's vertical levels by 0.4 eV, and formation energies in both HSE06 and r²SCAN by 0.2, apart from two sites in Si₃N₄. Where we compared them, HSE06's gaps of such cells lay from about 1.5 eV under measured ones (SiO₂ and AlN) to about 1 over (Nb₂O₅), so whether a level near an edge is in a real film's gap isn't settled.", "check_against_measurements": "We found no measured level of an identified defect in an amorphous nitride. In HSE06, eleven vertical levels in amorphous oxides were 0.9 eV from measured absorption, photoemission and detrapping energies (root mean square), which misses our bar of 0.6, though an absorption also has the attraction that these leave out. The error in a change was 1.2 eV, against 2.1 for predicting none. HSE06's thermodynamic levels in two silicate glasses failed against redox potentials in melts: under 80% of pairs were in order, and changes were worse than predicting none. A melt compensates each charge and these cells don't, and the errors follow the defect's charge, by about 1 eV for each unit.", "warnings": ["Some of these results are doubtful; see the notes after them."], "definitions": "A level is the Fermi level at which two relaxed charges are equal in energy, whatever barrier lies between them. A vertical level keeps the atoms of its first charge, and has no attraction between electron and hole. Each method's edges are its own highest filled and lowest empty levels of the same cell with nothing added. They can be tail states, and they and the film's own traps can lie on the miscoordinated atoms that a fast quench leaves. U is the level at which a charge gains an electron less that at which it loses one. It is given only at sites where every carrier is on or beside the defect, and the spin on the La changes in both steps with no bond between anions made or broken, so its mean needn't be the difference of the mean levels. A carrier counts as spread if under about half of it lies in a sphere of 15 atoms' volume. So small a cell can't hold a shallow, hydrogen-like state. A state with no unpaired electron is spin-restricted. Each method has its own state of each charge, which is the lowest that it found, except that one with a spread carrier has to be 0.7 eV lower to count, and one with a carrier trapped elsewhere 0.5 eV. Charges that weren't tried can be lower, as the film itself can trap further carriers. A bond is any contact within 0.45 Å of the covalent radii's sum that no third atom bridges at over 80°. Formation energies have the Fermi level at the method's own valence edge, and exchange atoms with double hcp La and Si. They leave out what the glass itself gained, where undoing the defect shows a gain. If the La held all the change, its formal valence would be the charge plus 4. An atom's spin or share is that in its Voronoi cell.", "charges_tried": ["0", "−1"], "site": "6 of 6", "place_angstrom": [2.38, 4.53, 5.5], "bonds_of_the_Si_that_was_there_in_r2scan": "O at 1.59, O at 1.62, O at 1.63, O at 1.63 Å", "the_host_cells_atoms_by_number_of_bonds_in_r2scan": {"N": {"2": 1, "3": 19}, "O": {"2": 50}, "Si": {"3": 1, "4": 39}}, "structure_before_relaxing_made_from_the_r2scan_host": {"lattice_angstrom": [[11.639, 0.125, -0.219], [0.125, 11.409, -0.137], [-0.219, -0.137, 11.221]], "positions_angstrom": {"N1": [8.12, 10.41, 4.03], "N2": [9.36, 0.56, 6.52], "N3": [5.11, 6.68, 9.82], "N4": [4.92, 9.62, 1.82], "N5": [10.39, 4.58, 4.05], "N6": [7.69, 3.04, 0.42], "N7": [8.94, 5.2, 1.93], "N8": [-0.1, 7.8, 9.24], "N9": [3.77, 2.01, 8.81], "N10": [6.03, 2.82, 7.15], "N11": [2.62, 10.43, 1.35], "N12": [6.72, 1.04, 2.52], "N13": [0.15, 7.5, 0.45], "N14": [10.82, 1.34, 8.37], "N15": [5.14, 2.8, 1.83], "N16": [5.77, 8.65, 4.25], "N17": [9.09, 8.79, 10.3], "N18": [6.52, 9.17, 8.76], "N19": [7.24, 10.09, 6.27], "N20": [10.32, 3.21, 6.05], "O21": [1.63, 0.79, 9.92], "O22": [9.0, 10.52, 8.47], "O23": [10.14, 2.74, 1.54], "O24": [1.78, 6.83, 2.58], "O25": [3.99, 0.15, 11.02], "O26": [11.39, 1.98, 3.76], "O27": [6.8, 8.66, 0.02], "O28": [10.94, 6.97, 2.81], "O29": [6.47, 1.94, 9.36], "O30": [1.51, 8.33, 7.02], "O31": [6.81, 4.61, 9.1], "O32": [7.72, 3.83, 5.15], "O33": [6.71, 7.11, 2.31], "O34": [9.65, 4.24, 10.77], "O35": [1.25, 3.5, 5.06], "O36": [3.26, 4.7, 9.05], "O37": [4.26, 7.05, 2.67], "O38": [3.21, 3.71, 6.64], "O39": [8.88, 7.87, 1.41], "O40": [0.13, 2.66, 10.81], "O41": [3.54, 6.96, 7.78], "O42": [3.2, 2.75, 0.05], "O43": [8.24, 10.43, 1.23], "O44": [1.72, 5.82, 6.23], "O45": [9.09, 5.71, 6.29], "O46": [4.17, 9.08, 10.32], "O47": [1.31, 2.94, 8.44], "O48": [11.62, 4.85, 1.42], "O49": [5.34, 0.11, 7.84], "O50": [7.44, 6.06, 0.03], "O51": [4.67, 9.39, 6.62], "O52": [8.29, 7.85, 5.11], "O53": [3.16, 5.06, 4.18], "O54": [0.12, 10.09, -0.1], "O55": [5.31, 2.63, 4.48], "O56": [4.01, 0.62, 3.23], "O57": [0.45, 9.22, 2.4], "O58": [0.14, 0.42, 1.9], "O59": [3.25, 4.86, 1.61], "O60": [8.62, 7.87, 7.78], "O61": [3.39, 7.6, 5.29], "O62": [9.38, 0.69, 2.84], "O63": [10.71, 7.83, 6.32], "O64": [7.2, 1.27, 5.3], "O65": [5.22, 4.52, -0.13], "O66": [11.38, 10.12, 7.49], "O67": [0.38, 5.12, 10.25], "O68": [3.37, 9.87, 4.19], "O69": [2.34, 6.84, 10.17], "O70": [8.63, 2.96, 8.0], "Si71": [11.46, 4.39, -0.17], "Si72": [0.51, 1.89, 9.44], "Si73": [4.17, 3.78, 0.84], "Si74": [3.1, 5.95, 2.8], "Si75": [10.68, 1.49, 2.4], "Si76": [6.56, 2.73, 5.54], "Si77": [10.83, 8.68, 10.42], "Si78": [4.06, 10.2, 0.36], "Si79": [3.13, 1.33, 10.28], "Si80": [7.97, 6.51, 1.48], "Si81": [9.78, 2.12, 7.2], "Si82": [5.96, 10.03, 7.37], "Si83": [7.32, 9.12, 4.83], "Si84": [7.12, 3.17, 8.47], "Si85": [9.25, 4.4, 5.37], "Si86": [10.52, 5.41, 2.57], "Si87": [3.54, 6.28, 9.24], "Si88": [11.34, 3.29, 4.67], "Si89": [5.46, 8.11, 2.62], "Si90": [0.43, 7.6, 2.13], "Si91": [8.14, 11.36, 5.52], "Si92": [6.05, 5.34, 10.33], "Si93": [9.06, 3.79, 0.85], "Si94": [4.32, 8.9, 5.12], "Si95": [8.29, 9.09, 8.79], "Si96": [2.52, 7.18, 6.57], "Si97": [2.87, 3.36, 8.21], "Si98": [8.32, 9.03, 0.45], "Si99": [0.73, 6.69, 10.3], "Si100": [0.03, 8.41, 7.64], "Si101": [8.13, 11.3, 2.59], "Si102": [9.18, 7.32, 6.36], "Si103": [0.88, 10.41, 1.33], "Si104": [5.59, 8.34, 9.97], "Si105": [10.26, 11.23, 7.73], "Si106": [6.69, 2.3, 1.39], "Si107": [5.2, 1.7, 3.16], "Si108": [5.31, 1.65, 8.22], "Si109": [3.7, 10.49, 2.74], "La110": [2.38, 4.53, 5.5]}}, "gap_in_hse06_ev": 5.7, "gap_in_r2scan_ev": 4.69, "levels": [{"charges": "0/−1", "above_valence_edge_in_hse06_ev": 0.87, "below_conduction_edge_in_hse06_ev": 4.83, "above_valence_edge_in_r2scan_ev": 0.38, "notes_on_hse06": ["Here a carrier lies mainly on the film's atoms beyond the defect's first neighbours at charge 0, in a trap that the film has anyway or that the defect made."]}], "states_in_hse06": [{"charge": "0", "unpaired_electrons": 1, "carriers": "some trapped elsewhere in the film", "lowest_of_the_charges_tried_at_fermi_levels": "below 0.87 eV", "formation_energy_in_r2scan_ev": 2.51, "bonds_of_the_added_La": "O at 2.17, O at 2.23, O at 2.25, O at 2.27, O at 2.89 Å", "atoms_with_most_spin": [{"atom": "N5", "spin": 0.55, "from_the_added_atom_angstrom": 4.2, "bonds": "Si at 1.76, Si at 1.80, Si at 1.82 Å"}, {"atom": "N7", "spin": 0.32, "from_the_added_atom_angstrom": 6.1, "bonds": "Si at 1.74, Si at 1.75, Si at 1.81 Å"}], "other_minima": [{"uncorrected_energy_over_this_in_hse06_ev": 0.27, "unpaired_electrons": 1}], "unpaired_electrons_tried_in_either_method": [1], "starts": {"HSE06": 3, "r²SCAN": 9}, "largest_force_ev_per_angstrom": 0.029, "relaxed_positions_of_atoms_that_moved_over_0.15_angstrom": {"N3": [5.06, 6.58, 9.71], "N4": [5.04, 9.85, 1.85], "N5": [10.23, 4.5, 3.97], "N6": [7.79, 2.9, 0.41], "N9": [3.8, 1.95, 9.02], "O22": [9.1, 10.41, 8.39], "O24": [1.95, 6.87, 2.42], "O26": [10.35, 1.61, 3.85], "O27": [6.83, 8.32, -0.09], "O28": [11.09, 6.92, 2.81], "O33": [6.86, 7.25, 2.48], "O35": [0.87, 2.89, 4.35], "O37": [4.4, 7.37, 1.92], "O38": [3.3, 3.13, 6.76], "O39": [8.96, 7.57, 1.21], "O41": [3.55, 6.78, 7.57], "O42": [3.14, 2.62, 0.23], "O43": [7.79, 9.95, 1.45], "O44": [1.73, 5.73, 5.92], "O50": [7.13, 5.77, 0.32], "O53": [3.95, 5.46, 3.65], "O56": [3.97, 0.79, 3.22], "O58": [0.24, 0.42, 2.13], "O59": [3.32, 5.01, 1.21], "O61": [3.33, 7.71, 5.19], "O62": [9.27, 0.32, 1.96], "O63": [10.64, 7.97, 6.34], "O65": [5.2, 4.22, -0.41], "O66": [11.52, 10.2, 7.41], "O68": [3.44, 10.03, 4.22], "O69": [2.3, 6.85, 9.95], "Si74": [3.41, 6.17, 2.37], "Si75": [10.49, 1.28, 2.27], "Si80": [7.9, 6.4, 1.56], "Si87": [3.49, 6.19, 9.05], "Si88": [11.01, 2.94, 4.5], "Si89": [5.57, 8.29, 2.53], "Si96": [2.46, 7.04, 6.39], "Si97": [2.87, 3.19, 8.26], "Si98": [8.27, 8.81, 0.44], "Si101": [8.03, 11.16, 2.48], "La110": [2.76, 4.01, 4.86]}}, {"charge": "−1", "unpaired_electrons": 0, "lowest_of_the_charges_tried_at_fermi_levels": "above 0.87 eV", "formation_energy_in_r2scan_ev": 2.89, "correction_included_in_hse06_ev": 0.11, "bonds_of_the_added_La": "O at 2.17, O at 2.22, O at 2.24, O at 2.27, O at 2.89 Å", "unpaired_electrons_tried_in_either_method": [0], "starts": {"HSE06": 1, "r²SCAN": 7}, "largest_force_ev_per_angstrom": 0.026, "relaxed_positions_of_atoms_that_moved_over_0.15_angstrom": {"N3": [5.04, 6.6, 9.71], "N4": [5.02, 9.86, 1.85], "N9": [3.8, 1.96, 9.01], "O22": [9.09, 10.38, 8.36], "O24": [1.92, 6.89, 2.41], "O26": [10.43, 1.67, 3.88], "O27": [6.79, 8.39, -0.08], "O30": [1.49, 8.18, 7.03], "O33": [6.84, 7.26, 2.43], "O35": [1.02, 2.69, 4.54], "O37": [4.36, 7.4, 1.91], "O38": [3.36, 3.23, 6.8], "O39": [8.94, 7.69, 1.25], "O41": [3.53, 6.77, 7.58], "O42": [3.15, 2.64, 0.21], "O43": [7.76, 10.06, 1.39], "O44": [1.72, 5.73, 5.92], "O50": [7.18, 5.88, 0.24], "O53": [3.93, 5.49, 3.64], "O56": [3.99, 0.8, 3.24], "O58": [0.23, 0.44, 2.11], "O59": [3.3, 5.02, 1.21], "O61": [3.31, 7.72, 5.2], "O62": [9.29, 0.35, 2.02], "O63": [10.62, 7.98, 6.34], "O65": [5.22, 4.28, -0.38], "O66": [11.51, 10.19, 7.41], "O68": [3.42, 10.04, 4.21], "O69": [2.27, 6.88, 9.96], "Si74": [3.38, 6.2, 2.35], "Si75": [10.5, 1.34, 2.3], "Si87": [3.47, 6.2, 9.07], "Si88": [11.13, 2.97, 4.57], "Si89": [5.56, 8.29, 2.51], "Si96": [2.45, 7.04, 6.39], "Si97": [2.87, 3.22, 8.28], "Si98": [8.24, 8.88, 0.43], "Si101": [8.03, 11.21, 2.49], "Si109": [3.75, 10.64, 2.75], "La110": [2.78, 4.02, 4.87]}}], "notes_on_the_results": {"warnings": ["HSE06 often shares a hole between two O in silica, as at five of our six sites of Al there, where spin resonance finds it on one."]}}